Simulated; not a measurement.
{"formula": "Sc3RhGa12", "space_group": "P4/mmm", "property": "Bader charges", "method": {"name": "r²SCAN, with Bader's analysis of the density", "program": "our DFT code", "known_error": "In our tests on over 100 crystals, our DFT code's and VASP's mean charges of an element differed by 0.01 e in the median, and by about 0.3 e at most, in perchlorates, where our DFT code's match a calculation with all the electrons."}, "notes": ["Sites are numbered by element in the order of the structure's list, and are given only where an element's atoms differ by 0.05 e or more.", "A Bader charge is not an oxidation state: in a salt it's usually smaller, and in an alloy it also counts how the atoms share the space.", "Our own script averages the atoms' charges, and gives any maximum of the density on a bond between two like atoms of a non-metal or metalloid to those atoms.", "Electrons between the atoms, as in an electride, count as an atom's unless the density has a maximum there."], "structure": {"cell": {"a": 4.067, "c": 15.855}, "sites": [["Sc", "1a", 0, 0, 0], ["Sc", "2g", 0, 0, 0.2571], ["Rh", "1b", 0, 0, 0.5], ["Ga", "1c", 0.5, 0.5, 0], ["Ga", "1d", 0.5, 0.5, 0.5], ["Ga", "2h", 0.5, 0.5, 0.2574], ["Ga", "4i", 0, 0.5, 0.1285], ["Ga", "4i", 0, 0.5, 0.3888]], "relaxed_in": "r²SCAN", "starting_structure": "a calculated one from the Alexandria database"}, "values": {"mean_charges_e": {"Sc": 1.41, "Rh": -0.74, "Ga": -0.29}, "charges_of_unlike_sites_e": {"Ga1": -0.46, "Ga2": 0.03, "Ga3": -0.43, "Ga4": -0.48, "Ga5": -0.07}, "mean_basin_volumes_Å3": {"Sc": 11.3, "Rh": 18.0, "Ga": 17.5}}, "ground_state": {"method": "r²SCAN", "program": "our DFT code", "energy_above_hull_meV_per_atom": 90, "magnetic_order": "none"}, "run_times": {"this_property": ["Our DFT code, r²SCAN single point with Bader charges (16 atoms, 768 k-points): 23 s on 16 vCPUs (Intel Xeon)."]}}